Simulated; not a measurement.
{"formula": "LaPdGe3", "space_group": "I4mm", "property": "Bader charges", "method": {"name": "r²SCAN, with Bader's analysis of the density", "program": "our DFT code", "known_error": "In our tests on over 100 crystals, our DFT code's and VASP's mean charges of an element differed by 0.01 e in the median, and by about 0.3 e at most, in perchlorates, where our DFT code's match a calculation with all the electrons."}, "notes": ["Sites are numbered by element in the order of the structure's list, and are given only where an element's atoms differ by 0.05 e or more.", "A Bader charge is not an oxidation state: in a salt it's usually smaller, and in an alloy it also counts how the atoms share the space.", "Our own script averages the atoms' charges, and gives any maximum of the density on a bond between two like atoms of a non-metal or metalloid to those atoms.", "Electrons between the atoms, as in an electride, count as an atom's unless the density has a maximum there."], "structure": {"cell": {"a": 4.536, "c": 9.865}, "sites": [["La", "2a", 0, 0, 0], ["Pd", "2a", 0, 0, 0.3471], ["Ge", "2a", 0, 0, 0.5971], ["Ge", "4b", 0, 0.5, 0.2402]], "relaxed_in": "r²SCAN", "starting_structure": "a calculated one from the Alexandria database"}, "values": {"mean_charges_e": {"La": 1.59, "Pd": -0.8, "Ge": -0.26}, "charges_of_unlike_sites_e": {"Ge1": -0.39, "Ge2": -0.2}, "mean_basin_volumes_Å3": {"La": 22.4, "Pd": 20.4, "Ge": 19.6}}, "ground_state": {"method": "r²SCAN", "program": "our DFT code", "energy_above_hull_meV_per_atom": 2, "magnetic_order": "none"}, "run_times": {"this_property": ["Our DFT code, r²SCAN single point with Bader charges (5 atoms, 864 k-points): 19 s on 4 vCPUs (AMD EPYC)."]}}